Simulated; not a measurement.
{"formula": "Mg4CoSn", "space_group": "Immm", "property": "magnetocrystalline anisotropy and orbital moments", "method": {"name": "r²SCAN with spin–orbit coupling, in the projected form, by second variation, summed by tetrahedra", "program": "dft", "known_error": "On 20 ferromagnetic metals in our tests, given their measured structures and orders, it had the measured easy direction for 16 and the anisotropy constant within a factor of two for 10, but another order can reverse its sign. r²SCAN has no unique form for spins that can tilt. On 60 random magnets with small cells, in the DFT code but with smearing, older PAW data and coarser k-meshes, the spin–orbit part in its multicollinear form, which we trust less, differed from the projected form's by a median of 21%, and had the other sign for 6. In the projected form, second variation came within 10% of self-consistent runs for 56 of the 58 of those that had both."}, "notes": ["The anisotropy is for 0 K, and includes the dipolar energy. We haven't tested the orbital moments against measurements.", "The remaining notes are on the crystal's structure and ground state.", "r²SCAN puts the magnetic metals Cr, Fe and Co too low in energy beside many of their compounds, so one that has been made can seem unstable, most of all where that element is among its competing phases.", "r²SCAN can give a metal moments that are too large, or that the real one lacks, and can choose the wrong order."], "caution": "Some of these results are doubtful; see the notes after them.", "values": {"anisotropy_constant_MJ_per_m3": 0.001, "anisotropy_energy_meV_per_magnetic_atom": 0.0008, "hard_axis": "a", "direction_is_clear_of_the_k_point_error": false, "spin_magnetisation_T": 0.1, "orbital_moments_μB": {"spins along b": {"Co": 0.073, "Sn": 0.002}, "spins along c": {"Co": 0.074, "Sn": 0.001}}}, "structure": {"cell": {"a": 4.887, "b": 7.438, "c": 13.58}, "sites": [["Mg", "4g", 0, 0.298, 0], ["Mg", "4i", 0, 0, 0.1744], ["Mg", "8l", 0, 0.2695, 0.3701], ["Co", "4e", 0.2558, 0, 0], ["Sn", "4j", 0.5, 0, 0.3159]], "relaxed_in": "r²SCAN", "starting_structure": "a calculated one from the Alexandria database"}, "ground_state": {"method": "r²SCAN", "program": "dft", "energy_above_hull_meV_per_atom": 84, "magnetic_order": "ferromagnetic"}, "notes_on_the_results": {"notes": ["Spin–orbit coupling is added to the collinear state by second variation. In r²SCAN the spin moments within atomic spheres are Co 1.40, Sn −0.05 μB.", "The easiest direction comes out as b. Spins along c cost 0.001 meV per magnetic atom more, and along a, the hardest, 0.491. The barrier between the first two is K = 0.001 MJ/m³, to within about 0.017 from the k-points and how they are summed. K is too near its error, so which direction is easier isn't settled.", "In meV per magnetic atom, the energy along c less that along b is made of +0.0009 from spin–orbit coupling in second variation with smearing, −0.0006 from removing the smearing and +0.0005 from the dipolar fields between the atoms (without a sample's shape). Half the change in each element's spin–orbit energy is Mg +0.0002, Co +0.0019, Sn −0.0033. That splits what two elements cause together equally between them, and would add up to the first part if second order were exact. Here the shares add up to −0.0013, which is far from it, so they are at best a rough guide to which element causes the anisotropy.", "Orbital moments are means over a site's atoms, projected on orthogonalised (Löwdin) atomic orbitals, in second variation, and positive where parallel to the atom's spin.", "The anisotropy field 2|K|/M would be 0.0245 T and the hardness 0.35, but no field, magnetic hardness or energy product is given as a value, since K's sign isn't settled.", "The elements' parts nearly cancel, so second variation may be far off a self-consistent result.", "The dipolar part is summed over the spin density of the run without spin–orbit coupling. It leaves out each atom's field on itself, taking an atom to be all the points that lie nearest to it. With touching spheres as the atoms, it would be +0.0009 meV per magnetic atom, in place of +0.0005.", "In its projected form, r²SCAN sees the spin density only along the direction that is being tested, so a tilt of the spins away from that direction has no exchange field.", "The finest k-mesh has 1,944 points. The directions' energies are summed on it by tetrahedra, which have no smearing but converge more slowly with the k-mesh. The density, the spin and orbital moments and the elements' shares have a Gaussian smearing of 0.1 eV. The PAW data and the cutoff, of 561 eV, are the defaults of the DFT code."]}, "run_times": {"this_property": ["r²SCAN single point (12 atoms, 243 k-points, spin-polarised): 75 s on 8 vCPUs (Intel Xeon).", "NumPy and SciPy, dipolar sum over the spin density: 12 s on 8 vCPUs (Intel Xeon).", "r²SCAN single point with force-theorem magnetic anisotropy, continued from the converged state (12 atoms, 243 k-points, 1,944-point k-mesh for the non-self-consistent bands, spin-polarised): 7.8 min on 8 vCPUs (Intel Xeon).", "Together these used 74 vCPU-minutes."]}}